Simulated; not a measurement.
{"formula": "C19H13Br2N3O2", "space_group": "C2/c", "property": "band gap", "method": {"name": "HSE06, without phonons or spin–orbit coupling, but for the values that name the coupling", "program": "dft", "known_error": ""}, "notes": ["Coordinates of k are in the reciprocal axes of the conventional cell."], "structure": {"cell": {"a": 9.447, "b": 22.469, "c": 8.64, "beta": 107.87}, "sites": [["C", "4e", 0, 0.1611, 0.25], ["C", "8f", 0.0489, 0.3972, 0.536], ["C", "8f", 0.0661, 0.3398, 0.486], ["C", "8f", 0.0792, 0.0681, 0.1731], ["C", "8f", 0.0817, 0.13, 0.1681], ["C", "8f", 0.1316, 0.4431, 0.4992], ["C", "8f", 0.1677, 0.0331, 0.088], ["C", "8f", 0.1655, 0.327, 0.4011], ["C", "8f", 0.229, 0.4314, 0.4094], ["C", "8f", 0.2458, 0.373, 0.3617], ["H", "4e", 0, 0.2093, 0.25], ["H", "8f", 0.0318, 0.4066, 0.9015], ["H", "8f", 0.1203, 0.488, 0.5383], ["H", "8f", 0.1477, 0.1522, 0.1026], ["H", "8f", 0.1483, 0.0349, 0.7309], ["H", "8f", 0.1791, 0.282, 0.3628], ["H", "8f", 0.1792, 0.1361, 0.7086], ["O", "8f", 0.2135, 0.0561, 0.9831], ["N", "4e", 0, 0.0377, 0.25], ["N", "8f", 0.1902, 0.0242, 0.6391], ["Br", "8f", 0.0572, 0.2783, 0.9746]], "relaxed_in": "r²SCAN+rVV10", "starting_structure": "a measured one from the Crystallography Open Database"}, "values": {"band_gap_eV": 3.5, "gap_type": "direct", "valence_top_at": "zone-boundary point k = (0.5, 0.5, 0)", "conduction_bottom_at": "zone-boundary point k = (0.5, 0.5, 0)", "least_direct_gap_eV": 3.5, "band_gap_with_spin_orbit_eV": 3.49}, "ground_state": {"method": "r²SCAN+rVV10", "program": "dft", "energy_above_hull_meV_per_atom": 280, "band_gap_eV": 2.77, "magnetic_order": "none"}, "notes_on_the_results": {"notes": ["The gap with spin–orbit coupling is HSE06's, less the 0.01 eV that the coupling takes from the gap in r²SCAN on this structure."]}, "run_times": {"this_property": ["HSE06 single point with band energies (78 atoms, 12 k-points, bands at 3 k-points): 77 s on 32 vCPUs (Intel Xeon).", "r²SCAN single point, 2 runs (78 atoms): 16 s (12 k-points) and 35 s (48 k-points) on 16 vCPUs (Intel Xeon).", "r²SCAN single point with band energies, 3 runs (78 atoms, 12 k-points): from 22 s (bands at 17 k-points) to 44 s (bands at 64 k-points) on 16 vCPUs (Intel Xeon), summing to 1.7 min.", "r²SCAN+SOC single point with band energies (78 atoms, 12 k-points, with a search for the band edges over many further k-points): 40 s on 16 vCPUs (Intel Xeon).", "Together these used 92 vCPU-minutes.", "Of these, the runs added for a study of the band edges with spin–orbit coupling (methods run: r²SCAN, r²SCAN+SOC) used 51 vCPU-minutes.", "A calculation may also rest on runs that weren't added for it."]}}